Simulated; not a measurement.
{"formula": "Sr2InTaO6", "space_group": "I4/m", "property": "point defect", "of": {"defect": "N on O's site", "site": ["O", "4e", 0, 0, 0.2596]}, "method": {"name": "r²SCAN supercell at one k-point, searched from several starting structures in PBEsol, corrected for its size, and set against HSE06's band edges", "program": "VASP 6.6.1, with our DFT code for the band edges and the permittivity, and pydefect 0.10.1 for the correction", "known_error": "Twenty-four acceptors' levels were 0.26 eV from measured ones on average, and mostly too deep; formation energies were 0.5 eV off for Schottky and Frenkel pairs, nearly all in halides, and a like calculation of neutral oxygen vacancies was 0.8 eV off."}, "notes": ["The band edges are HSE06's, by our DFT code, 5.9 eV apart. Aligned by the mean electrostatic potential, HSE06's valence-band top lies 0.75 eV below r²SCAN's, and its conduction-band bottom 0.31 eV above r²SCAN's, whose gap is 4.84 eV with the supercell's settings. These values leave out spin–orbit coupling, which narrows the ground state's gap by 0.04 eV. Unless it is said below, a deep level stays put while those edges move, so its depth changes by that edge's shift.", "Only the nearest neighbours are listed, so longer bonds may be left out.", "The remaining notes are on the crystal's structure and ground state.", "A real form can lie above another if it is made at high pressure or temperature. DFT can also misrank two forms, as r²SCAN puts rutile above anatase, and hcp Co above bcc.", "In a wide-gap oxide of Ti, V, Nb, Ta, Mo or W, the gap in r²SCAN is typically 0 to 15% below the measured edge of absorption, by our tests."], "caution": "Some of these results are doubtful; see the notes after them.", "values": {"stable_charges": null, "transition_levels": null, "formation_energy_with_fermi_level_at_valence_band_top_eV": null, "formation_energy_with_fermi_level_in_mid_gap_eV": null}, "structure": {"cell": {"a": 5.707, "c": 8.248}, "sites": [["Sr", "4d", 0, 0.5, 0.25], ["In", "2a", 0, 0, 0], ["Ta", "2b", 0, 0, 0.5], ["O", "4e", 0, 0, 0.2596], ["O", "8h", 0.2063, 0.3144, 0]], "relaxed_in": "r²SCAN", "starting_structure": "a calculated one from the Materials Project"}, "ground_state": {"method": "r²SCAN", "program": "our DFT code", "energy_above_hull_meV_per_atom": 7, "magnetic_order": "none"}, "notes_on_the_results": {"notes": ["Charges from +3 to −1 were calculated, in a supercell of 60 atoms whose images lie 9.9 Å apart. There, at one mean-value k-point, away from Γ, VASP relaxed 17 defect structures with PBEsol, and then, with r²SCAN, the best at each charge that the defect held. A relaxation stops, often at its first step in the second functional, once it is predicted to gain under 4 meV more in the first or 8 meV in the second, and that gain is counted. One that runs out of steps may have up to 50 meV left. The size correction (after Kumagai and Oba) uses a static permittivity of 20 to 28 by axis. Of two sites it is on the one that is lowest at a charge of −1, by 0.02 eV in PBEsol. Its other charges were started only there, and on another site its levels may differ.", "The defect's levels aren't settled, since the perfect crystal itself gains by the distortion that the defect sets off.", "What follows is what came out all the same, and none of it is settled. Started from the distortion around one of the defect's states, the perfect supercell falls by 0.31 eV in PBEsol, and each state's energy may hold a gain of that kind. As the Fermi level rises through the gap, the defect's charge goes from +3 to +2, then 0, then −1. (+3/+2) lies 0.80 eV above the valence-band top and 5.10 eV below the conduction-band bottom. (+2/0) lies 1.66 eV above the valence-band top and 4.24 eV below the conduction-band bottom. It takes more than one electron at once (negative U), and there the charge +1 lies 0.26 eV higher. (0/−1) lies 2.00 eV above the valence-band top and 3.90 eV below the conduction-band bottom.", "At a charge of −1, it has 1 Ta at 1.90 Å and 1 In at 2.12 Å, where O had 1 Ta at 1.98 Å and 1 In at 2.14 Å. At a charge of 0, with one unpaired electron and 70% of the atoms' spin on one N, it has 1 Ta at 2.06 Å, 1 In at 2.17 Å and 2 Sr at 2.72 Å, where O had 1 Ta at 1.98 Å, 1 In at 2.14 Å and 2 Sr at 2.85 Å. At a charge of +2, with one unpaired electron and 87% of the atoms' spin on one N and one O, it has 1 O at 1.38 Å, 1 Ta at 2.17 Å and 1 In at 2.22 Å, where O had 1 Ta at 1.98 Å and 1 In at 2.14 Å, and one O atom has moved 1.6 Å towards the defect's site. At a charge of +3, it has 2 O at 1.47 to 1.53 Å and 1 Ta at 2.04 Å, where O had 1 Ta at 1.98 Å and 1 In at 2.14 Å (of which 1 In is now 2.83 Å away), and lies 1.0 Å off the site, and one O atom has moved 0.9 Å towards the defect's site.", "Formation energy, not settled: 1.69 eV with the Fermi level in mid-gap (−1.47 eV at the valence-band top and −1.25 eV at the conduction-band bottom), under the conditions of growth that favour the defect most, with chemical potentials, counted from the elements at 0 K, of −1.03 eV for N and −3.42 eV for O, in equilibrium with elemental In, N₂ gas at 1000 K and 1 bar and solid Sr₄Ta₂O₉ from Alexandria. Where the energy is below zero, the defect would form until it had moved the Fermi level.", "At a charge of 0 the defect can capture an electron from the conduction-band bottom, which frees 3.90 eV. Its luminescence isn't settled, since its levels aren't, so these numbers are only for information. The atoms then move, by 4.1 amu^½ Å in mass-weighted distance, and give 1.37 eV to phonons, so the emission peaks at 2.53 eV. Of that relaxation, 0.40 eV is the correction for the cell's size, mostly for the ions' polarisation beyond it. The motion and its forces are only those within the cell. By the forces that set off that motion, the phonons' mean energy is 47 meV, and so the Huang–Rhys factor is 29. That makes the band 0.60 eV wide at half its height in the cold, and 0.70 eV at 300 K. The two states' parabolas cross 1.2 eV up, which is the classical barrier to capture without light. Any error in HSE06's gap passes into these energies.", "The remaining notes are on the crystal's structure and ground state.", "The crystal lies 7 meV per atom above another structure of this formula, a measured one (COD 1544359) in space group P2_1/c."]}, "run_times": {"this_property": ["Our DFT code, HSE06 single point with band energies (10 atoms, 4×4×4 k-mesh, bands at 3 k-points): 43 s on 16 vCPUs (AMD EPYC).", "Our DFT code, r²SCAN single point with band energies (10 atoms, 5×5×5 k-mesh, bands at 4 k-points): 7 s on 4 vCPUs (AMD EPYC).", "Our DFT code, r²SCAN DFPT Γ-point phonons, permittivity and Born charges with their ground state (10 atoms, 4×4×4 k-mesh, further k-points of its own for the field's response): 16 s on 16 vCPUs (AMD EPYC).", "pydefect, finite-size charge corrections, 20 runs: 2 to 3 s each on 4 vCPUs, summing to 50 s.", "Its runs, timed or not, include those on the perfect crystal, and any on an element, but not those behind its hull of competing phases."]}}